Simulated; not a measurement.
{"formula": "BaAu3Ga4", "space_group": "P4/mmm", "property": "relaxed structure and formation energy", "method": {"name": "r²SCAN", "program": "our DFT code", "known_error": "On alloys and other crystals with few anions or none in our tests, it missed measured formation enthalpies by 0.05 eV per atom and volumes by 1.5% on average. Its competing phases and elements may have used any of our builds. Put on one zero, their energies agreed within 0.13 meV per atom in nine of ten, but about one magnetic run in fifty ended in another state."}, "notes": ["A learned potential took the relaxation's first steps, and DFT finished it. No distortion of lower symmetry was looked for, except any that an order of spins or orbitals brings, so the crystal may be unstable against one.", "The values with spin–orbit coupling rest on a further run, with no atom moved. All the others leave it out. In our tests on six compounds, our DFT code and VASP differed by 0.01 eV per atom on average in the coupling's effect on the formation energy.", "The hull is built from a list of measured and predicted phases of these elements, in the same method. Most of those were relaxed by a learned potential and then loosely by DFT, which in a few left the potential's cell as it was.", "In our tests the cohesive energies of 22 transition metals missed by 0.4 eV per atom on average, and a compound carries its elements' errors in proportion.", "The states at the Fermi level are averaged over about 0.1 eV.", "A label such as Au1 counts that element's sites, in the structure's order.", "The formation energy is relative to bcc Ba, fcc Au and α-Ga.", "Our list of phases has no other structure of this formula, so none was compared."], "structure": {"cell": {"a": 4.516, "c": 8.448}, "sites": [["Ba", "1a", 0, 0, 0], ["Au", "1b", 0, 0, 0.5], ["Au", "2h", 0.5, 0.5, 0.1716], ["Ga", "4i", 0, 0.5, 0.3328]], "relaxed_in": "r²SCAN", "before_relaxation": {"source": "a calculated one from the Alexandria database", "space_group": "P4/mmm", "cell": {"a": 4.522, "c": 8.734}, "sites": [["Ba", "1a", 0, 0, 0], ["Au", "1b", 0, 0, 0.5], ["Au", "2h", 0.5, 0.5, 0.1654], ["Ga", "4i", 0, 0.5, 0.3321]]}}, "values": {"formation_energy_eV_per_atom": -0.486, "energy_above_hull_meV_per_atom": 0, "cohesive_energy_eV_per_atom": 3.44, "band_gap_eV": 0.0, "states_at_fermi_level_per_eV_per_atom": 0.37, "unenhanced_sommerfeld_coefficient_mJ_per_K2_per_mol_of_atoms": 0.86, "density_g_per_cm3": 9.7, "volume_Å3_per_atom": 21.54, "magnetic_order": "none", "formation_energy_with_spin_orbit_eV_per_atom": -0.507, "band_gap_with_spin_orbit_eV": 0.0, "states_at_fermi_level_with_spin_orbit_per_eV_per_atom": 0.36, "dimensions_of_bonding": 3, "is_polar": false, "nearest_neighbours_Å": {"Au–Ga": 2.64, "Ba–Au": 3.51}, "neighbours": {"Ba": "8 Au at 3.51 Å and 8 Ga at 3.61 Å", "Au1": "8 Ga at 2.66 Å [cube]", "Au2": "4 Ga at 2.64 Å, 1 Au at 2.90 Å and 4 Ba at 3.51 Å", "Ga": "4 Au (2 at 2.64 and 2 at 2.66 Å), 5 Ga (1 at 2.83 and 4 at 3.19 Å) and 2 Ba at 3.61 Å"}, "lowest_mixture_of_other_formulas": [{"formula": "BaAu3Ga2", "space_group": "Cmcm", "share_of_atoms": 0.45, "formation_energy_eV_per_atom": -0.591, "structure_is_from": "Alexandria"}, {"formula": "AuGa2", "space_group": "Fm-3m", "share_of_atoms": 0.3, "formation_energy_eV_per_atom": -0.225, "structure_is_from": "the Materials Project"}, {"formula": "BaAuGa3", "space_group": "Cmcm", "share_of_atoms": 0.25, "formation_energy_eV_per_atom": -0.594, "structure_is_by_analogy": true}], "energy_above_that_mixture_meV_per_atom": -4}, "notes_on_the_results": {"notes": ["The relaxed crystal is itself among the listed phases, one from Alexandria.", "No lower state came from starting with parallel spins."]}, "run_times": {"relaxation_and_ground_state": ["The learned potential PET-MAD, first guess at the structure, which DFT may not use (8 atoms): 16 s on 4 vCPUs (AMD EPYC).", "Our DFT code, r²SCAN single point, 5 runs (8 atoms): from 8 s (192 k-points, light settings) to 17 s (512 k-points) on 4 vCPUs (AMD EPYC), summing to 61 s.", "Our DFT code, r²SCAN relaxation (8 atoms, 216 k-points, 6 steps): 18 s on 4 vCPUs (AMD EPYC).", "Our DFT code, r²SCAN relaxation (8 atoms, 512 k-points, 4 steps): 10 s on 16 vCPUs (AMD EPYC).", "Our DFT code, r²SCAN single point with band energies (8 atoms, 294 k-points, bands at 144 k-points): 11 s on 16 vCPUs (AMD EPYC).", "Our DFT code, r²SCAN single point with density of states (8 atoms, 128 k-points, 1,024-point k-mesh for the density of states): 21 s on 4 vCPUs (AMD EPYC).", "Our DFT code, r²SCAN+SOC single point with density of states (8 atoms, 128 k-points, 1,024-point k-mesh for the density of states): 20 s on 16 vCPUs (AMD EPYC).", "Together these used 19 vCPU-minutes."]}}